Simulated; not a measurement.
{"material": "amorphous Y₀.₇Zr₀.₃O₁.₆₅ on Si", "family": "amorphous insulators on silicon, germanium and other cubic channels", "design": {"channel": "Si", "host": "Y", "guest": "Zr", "share": 0.3, "nitrogen": 0}, "what": "one periodic stack of partly crystallised Y₀.₇Zr₀.₃O₁.₆₅ and Si(001), with two interfaces", "formula": "Y28Zr12O82Si88", "method": "A stack is periodic, with two abrupt interfaces on Si(001), and has no native oxide, interlayer, hydrogen or fixed charge. The insulator has just enough extra anions to take the electrons of the faces' cut bonds. The insulator was melted and quenched between the faces by the learned potential PET-MAD, with every mass set to 25 u, under restraints that keep the channel whole, its back bonds free of anions, the anions apart and the film unpolarised. Then r²SCAN relaxed it for up to about eight steps at one k-point, with the channel's inner planes held, and lined up the two sides by the potentials at their atoms. The insulator's edges are medians over 6 cells of the glass alone, which PET-MAD quenched and r²SCAN relaxed. They are from PBE0 with 1/ε∞ of exact exchange, in one snapshot of PET-MAD's zero-point and 300 K vibrations. The channel's edges are HSE06's at r²SCAN's lattice, with the valence edge raised as spin–orbit coupling raises r²SCAN's. The code is our DFT code, but for the channel's lattice and spin–orbit shift and the glass's ε∞, which are VASP's.", "check_against_measurements": {"summary": "This method failed its check, against internal photoemission from one group on 12 channels and photoemission from seven groups on silicon. Between channels, a change in the insulator's conduction edge over the channel's valence edge was 0.68 eV off (root mean square), where 0.5 was allowed and predicting no change gives 0.70. A change of insulator was 0.69 eV off for electrons, against 0.64, and 0.87 for holes, against 0.92. Without silica, both were about twice as far off as predicting no change. Against internal photoemission, the conduction edges of insulators other than silica lay 0.5 eV too low on silicon, on average, and 0.5 eV too high on germanium. Barriers for holes were 0.7 eV too high on average, and Al₂O₃'s and HfO₂'s on silicon 0.9 to 2.3 eV too high. Nine of the alloy channels weren't compared, SiGe among them. The channel's gap, which the barrier for electrons subtracts, is unchecked, as are the density, the permittivity and the bonds.", "properties": {}}, "caveats": ["The potential feels no long-range field, and it sets where the ions near the interface end up, and so the interface's dipole. Melting eight pairs again in r²SCAN moved their mean barriers by up to 0.7 eV, and the standard errors leave that out.", "A stack has a gap if r²SCAN gives it over 0.3 eV at its one k-point. The others are averaged in, and the mean is unsound if they are the majority.", "By our own rule, a cell is partly crystallised if its cations' strongest Bragg peak is over half a perfect crystal's. Glassy ones have 0.15 to 0.4 of it, and some lie between.", "The hybrid's gaps of these glasses can miss those of real films by about 2 eV either way. Silica's is 9.9 eV against a measured 8.9 (Afanas'ev and Stesmans, 2000)."], "against_photoemission": "This very pair wasn't compared. In the check's Y₂O₃ on Si, the insulator's conduction edge over the channel's valence edge is 0.13 eV below the median of 2 series of measurements (whose values span 0.4 eV), and the barrier for holes is 0.14 eV below the median of 2 series of measurements (whose values span 0.8 eV). This design may miss by another amount.", "this_stack": {"electron_barrier_ev": 1.343, "hole_barrier_ev": 3.57, "r2scan_gap_at_one_k_point_ev": 1.181}, "mean_of_all_stacks": {"electron_barrier_ev": 1.788, "hole_barrier_ev": 3.127, "percent_with_a_gap": 100.0}, "partly_crystallised": true, "strongest_bragg_peak_of_the_cations": 0.635, "mean_atom_of_the_channel_faces": {"bonds_to_insulator_anions": 2.062, "bonds_to_insulator_cations": 0.0, "bonds_along_the_face": 0.0, "share_with_under_four_bonds": 0.0}, "largest_force_left_ev_angstrom": 0.068, "quench_ps": 13.8, "structure_from_learned_potential": {"lattice_angstrom": [[10.88, 0.0, 0.0], [0.0, 10.88, 0.0], [0.0, 0.0, 30.279]], "sites_fractional": [["Si", 0.031, 0.0096, 0.4529], ["Si", 0.228, 0.2293, 0.4539], ["Si", 0.9793, 0.4707, 0.4483], ["Si", 0.2714, 0.7639, 0.448], ["Si", 0.5119, 0.0256, 0.4525], ["Si", 0.7569, 0.2388, 0.4559], ["Si", 0.5229, 0.5213, 0.4484], ["Si", 0.7457, 0.7253, 0.4439], ["Si", 0.1257, 0.3678, 0.4057], ["Si", 0.3723, 0.1282, 0.4066], ["Si", 0.1305, 0.8732, 0.4042], ["Si", 0.3766, 0.6211, 0.4035], ["Si", 0.6311, 0.3678, 0.4088], ["Si", 0.8812, 0.1188, 0.4085], ["Si", 0.625, 0.8786, 0.4081], ["Si", 0.8821, 0.6158, 0.4009], ["Si", 0.9988, 0.2462, 0.3604], ["Si", 0.2527, 0.0012, 0.3597], ["Si", 0.0024, 0.7513, 0.3592], ["Si", 0.2484, 0.4965, 0.3603], ["Si", 0.4999, 0.2521, 0.3615], ["Si", 0.7522, 0.9997, 0.3616], ["Si", 0.5014, 0.7527, 0.3604], ["Si", 0.7474, 0.4939, 0.3594], ["Si", 0.125, 0.125, 0.3144], ["Si", 0.375, 0.375, 0.3144], ["Si", 0.125, 0.625, 0.3144], ["Si", 0.375, 0.875, 0.3144], ["Si", 0.625, 0.125, 0.3144], ["Si", 0.875, 0.375, 0.3144], ["Si", 0.625, 0.625, 0.3144], ["Si", 0.875, 0.875, 0.3144], ["Si", 0.0, 0.0, 0.2695], ["Si", 0.25, 0.25, 0.2695], ["Si", 0.0, 0.5, 0.2695], ["Si", 0.25, 0.75, 0.2695], ["Si", 0.5, 0.0, 0.2695], ["Si", 0.75, 0.25, 0.2695], ["Si", 0.5, 0.5, 0.2695], ["Si", 0.75, 0.75, 0.2695], ["Si", 0.125, 0.375, 0.2246], ["Si", 0.375, 0.125, 0.2246], ["Si", 0.125, 0.875, 0.2246], ["Si", 0.375, 0.625, 0.2246], ["Si", 0.625, 0.375, 0.2246], ["Si", 0.875, 0.125, 0.2246], ["Si", 0.625, 0.875, 0.2246], ["Si", 0.875, 0.625, 0.2246], ["Si", 0.0, 0.25, 0.1797], ["Si", 0.25, 0.0, 0.1797], ["Si", 0.0, 0.75, 0.1797], ["Si", 0.25, 0.5, 0.1797], ["Si", 0.5, 0.25, 0.1797], ["Si", 0.75, 0.0, 0.1797], ["Si", 0.5, 0.75, 0.1797], ["Si", 0.75, 0.5, 0.1797], ["Si", 0.125, 0.125, 0.1347], ["Si", 0.375, 0.375, 0.1347], ["Si", 0.125, 0.625, 0.1347], ["Si", 0.375, 0.875, 0.1347], ["Si", 0.625, 0.125, 0.1347], ["Si", 0.875, 0.375, 0.1347], ["Si", 0.625, 0.625, 0.1347], ["Si", 0.875, 0.875, 0.1347], ["Si", 0.997, 0.9995, 0.0886], ["Si", 0.248, 0.2549, 0.0896], ["Si", 0.9934, 0.5044, 0.0888], ["Si", 0.2497, 0.7549, 0.0885], ["Si", 0.4934, 0.0037, 0.0893], ["Si", 0.7519, 0.2506, 0.0888], ["Si", 0.497, 0.5028, 0.0889], ["Si", 0.7511, 0.7519, 0.0897], ["Si", 0.1201, 0.3798, 0.0451], ["Si", 0.372, 0.134, 0.0433], ["Si", 0.1264, 0.8821, 0.0424], ["Si", 0.3741, 0.6305, 0.0426], ["Si", 0.6276, 0.3804, 0.0452], ["Si", 0.8699, 0.1195, 0.0418], ["Si", 0.6216, 0.8754, 0.0468], ["Si", 0.8752, 0.6351, 0.0414], ["Si", 0.0167, 0.2322, 0.0015], ["Si", 0.2294, 0.0299, 0.9975], ["Si", 0.0201, 0.7443, 0.9957], ["Si", 0.2211, 0.5288, 0.0013], ["Si", 0.5186, 0.2427, 0.0002], ["Si", 0.7115, 0.0165, 0.9983], ["Si", 0.5222, 0.7382, 0.999], ["Si", 0.7285, 0.5256, 0.9991], ["O", 0.3857, 0.9193, 0.8602], ["O", 0.7251, 0.9568, 0.9485], ["O", 0.2233, 0.3831, 0.6744], ["O", 0.7245, 0.0004, 0.6677], ["Zr", 0.1184, 0.2506, 0.639], ["O", 0.056, 0.0923, 0.8708], ["Zr", 0.2644, 0.9819, 0.6332], ["Y", 0.0044, 0.7121, 0.5236], ["O", 0.0313, 0.5153, 0.4969], ["O", 0.788, 0.2025, 0.8916], ["O", 0.956, 0.2821, 0.9565], ["O", 0.6362, 0.1198, 0.461], ["O", 0.5796, 0.238, 0.8186], ["O", 0.5757, 0.7582, 0.8671], ["Y", 0.5052, 0.0538, 0.8124], ["O", 0.7166, 0.429, 0.8666], ["Y", 0.9062, 0.3777, 0.714], ["Zr", 0.0614, 0.6853, 0.6321], ["O", 0.7724, 0.3499, 0.6062], ["O", 0.2722, 0.4737, 0.9555], ["O", 0.4209, 0.5794, 0.6588], ["O", 0.2988, 0.1764, 0.6336], ["O", 0.5363, 0.8676, 0.7792], ["Y", 0.8851, 0.6859, 0.7257], ["Zr", 0.2127, 0.8152, 0.7242], ["O", 0.8745, 0.8634, 0.7596], ["O", 0.2841, 0.2873, 0.499], ["Zr", 0.8102, 0.5046, 0.8094], ["Y", 0.8986, 0.3709, 0.5415], ["Zr", 0.8858, 0.3766, 0.9064], ["O", 0.7883, 0.2303, 0.6915], ["O", 0.5534, 0.2335, 0.6674], ["O", 0.132, 0.6148, 0.5778], ["Y", 0.0204, 0.04, 0.5649], ["O", 0.0352, 0.254, 0.5781], ["O", 0.0995, 0.669, 0.7078], ["Y", 0.6583, 0.6634, 0.5363], ["O", 0.1772, 0.3286, 0.7711], ["O", 0.8713, 0.3739, 0.4641], ["Y", 0.2675, 0.0828, 0.8878], ["Zr", 0.5445, 0.923, 0.9027], ["O", 0.7594, 0.3583, 0.7706], ["O", 0.4732, 0.0288, 0.5076], ["O", 0.6203, 0.6273, 0.9805], ["O", 0.2285, 0.6351, 0.8636], ["O", 0.4802, 0.1042, 0.8904], ["O", 0.1891, 0.8121, 0.6494], ["Y", 0.3629, 0.8655, 0.5347], ["O", 0.9468, 0.5274, 0.765], ["O", 0.0271, 0.4949, 0.901], ["O", 0.4411, 0.1259, 0.7481], ["O", 0.2195, 0.0974, 0.8077], ["Zr", 0.7945, 0.5274, 0.6292], ["O", 0.3344, 0.9536, 0.6984], ["Y", 0.4108, 0.3708, 0.6498], ["O", 0.9351, 0.3462, 0.8378], ["Zr", 0.0957, 0.2498, 0.8242], ["Zr", 0.7029, 0.1832, 0.6324], ["O", 0.6143, 0.1283, 0.9894], ["O", 0.8381, 0.5657, 0.56], ["O", 0.8115, 0.7448, 0.492], ["Zr", 0.2755, 0.4742, 0.8915], ["O", 0.2804, 0.9909, 0.9499], ["O", 0.7843, 0.2206, 0.5106], ["O", 0.8193, 0.0569, 0.5873], ["Y", 0.7821, 0.1988, 0.8172], ["O", 0.6947, 0.0808, 0.76], ["O", 0.3524, 0.6697, 0.7501], ["O", 0.9281, 0.8694, 0.8546], ["O", 0.4871, 0.3083, 0.9546], ["O", 0.4514, 0.425, 0.7283], ["O", 0.6323, 0.628, 0.4605], ["O", 0.9777, 0.7926, 0.947], ["O", 0.9976, 0.9389, 0.4993], ["O", 0.6839, 0.9827, 0.8571], ["O", 0.471, 0.4946, 0.4971], ["O", 0.1023, 0.9689, 0.7308], ["Y", 0.2398, 0.1351, 0.7378], ["O", 0.568, 0.7791, 0.682], ["Y", 0.591, 0.27, 0.7391], ["O", 0.2285, 0.2995, 0.8706], ["O", 0.1251, 0.1228, 0.4691], ["Y", 0.3007, 0.5218, 0.5355], ["Y", 0.3695, 0.7514, 0.822], ["O", 0.1203, 0.1315, 0.9856], ["Y", 0.6732, 0.0546, 0.5333], ["O", 0.7116, 0.6378, 0.7748], ["Y", 0.7371, 0.8167, 0.8172], ["Y", 0.8781, 0.0577, 0.7203], ["Y", 0.0512, 0.9564, 0.8049], ["Y", 0.2496, 0.4897, 0.7335], ["O", 0.4598, 0.4837, 0.8827], ["O", 0.7706, 0.4812, 0.9494], ["O", 0.4355, 0.6785, 0.5582], ["Y", 0.5518, 0.9618, 0.7137], ["O", 0.9801, 0.8234, 0.5858], ["O", 0.3603, 0.3815, 0.5806], ["O", 0.6579, 0.8558, 0.5583], ["O", 0.413, 0.889, 0.6085], ["O", 0.6529, 0.649, 0.6097], ["O", 0.0361, 0.2215, 0.6964], ["Zr", 0.4836, 0.7182, 0.6244], ["Y", 0.5475, 0.6117, 0.7237], ["Y", 0.7822, 0.8651, 0.6155], ["O", 0.2164, 0.7212, 0.4975], ["O", 0.0894, 0.0582, 0.6327], ["Y", 0.6316, 0.5906, 0.9007], ["O", 0.8229, 0.6443, 0.8578], ["O", 0.1219, 0.635, 0.9863], ["Y", 0.0127, 0.6873, 0.8859], ["O", 0.1993, 0.8222, 0.7921], ["O", 0.4924, 0.8087, 0.9531], ["O", 0.736, 0.5205, 0.6928], ["O", 0.3781, 0.8613, 0.462], ["O", 0.9593, 0.1374, 0.7847], ["Y", 0.3768, 0.1897, 0.5556], ["O", 0.5716, 0.1607, 0.5807], ["Y", 0.8765, 0.0142, 0.9021], ["O", 0.8773, 0.7152, 0.6537], ["O", 0.2431, 0.0142, 0.5626], ["O", 0.9703, 0.4907, 0.6511], ["Y", 0.5705, 0.287, 0.8895]]}, "structure_after_r2scan": {"lattice_angstrom": [[10.88, 0.0, 0.0], [0.0, 10.88, 0.0], [0.0, 0.0, 30.279]], "sites_fractional": [["Si", 0.0317, 0.01, 0.4521], ["Si", 0.2293, 0.2286, 0.4529], ["Si", 0.9785, 0.4718, 0.4474], ["Si", 0.2723, 0.763, 0.4479], ["Si", 0.5169, 0.0296, 0.4518], ["Si", 0.762, 0.2413, 0.4554], ["Si", 0.5243, 0.5215, 0.4482], ["Si", 0.7464, 0.7256, 0.4436], ["Si", 0.126, 0.3684, 0.4056], ["Si", 0.3737, 0.128, 0.4062], ["Si", 0.1308, 0.8723, 0.4044], ["Si", 0.3769, 0.6199, 0.4038], ["Si", 0.6318, 0.3681, 0.4091], ["Si", 0.8824, 0.1188, 0.4082], ["Si", 0.6259, 0.879, 0.4083], ["Si", 0.8817, 0.6171, 0.4003], ["Si", 0.9992, 0.2462, 0.3601], ["Si", 0.2532, 0.0007, 0.3596], ["Si", 0.0029, 0.7517, 0.3588], ["Si", 0.2486, 0.4967, 0.3599], ["Si", 0.5008, 0.2529, 0.3611], ["Si", 0.7524, 0.0001, 0.3613], ["Si", 0.5014, 0.7529, 0.3606], ["Si", 0.747, 0.4937, 0.3591], ["Si", 0.125, 0.125, 0.3144], ["Si", 0.375, 0.375, 0.3144], ["Si", 0.125, 0.625, 0.3144], ["Si", 0.375, 0.875, 0.3144], ["Si", 0.625, 0.125, 0.3144], ["Si", 0.875, 0.375, 0.3144], ["Si", 0.625, 0.625, 0.3144], ["Si", 0.875, 0.875, 0.3144], ["Si", 0.0, 0.0, 0.2695], ["Si", 0.25, 0.25, 0.2695], ["Si", 0.0, 0.5, 0.2695], ["Si", 0.25, 0.75, 0.2695], ["Si", 0.5, 0.0, 0.2695], ["Si", 0.75, 0.25, 0.2695], ["Si", 0.5, 0.5, 0.2695], ["Si", 0.75, 0.75, 0.2695], ["Si", 0.125, 0.375, 0.2246], ["Si", 0.375, 0.125, 0.2246], ["Si", 0.125, 0.875, 0.2246], ["Si", 0.375, 0.625, 0.2246], ["Si", 0.625, 0.375, 0.2246], ["Si", 0.875, 0.125, 0.2246], ["Si", 0.625, 0.875, 0.2246], ["Si", 0.875, 0.625, 0.2246], ["Si", 0.0, 0.25, 0.1797], ["Si", 0.25, 0.0, 0.1797], ["Si", 0.0, 0.75, 0.1797], ["Si", 0.25, 0.5, 0.1797], ["Si", 0.5, 0.25, 0.1797], ["Si", 0.75, 0.0, 0.1797], ["Si", 0.5, 0.75, 0.1797], ["Si", 0.75, 0.5, 0.1797], ["Si", 0.125, 0.125, 0.1347], ["Si", 0.375, 0.375, 0.1347], ["Si", 0.125, 0.625, 0.1347], ["Si", 0.375, 0.875, 0.1347], ["Si", 0.625, 0.125, 0.1347], ["Si", 0.875, 0.375, 0.1347], ["Si", 0.625, 0.625, 0.1347], ["Si", 0.875, 0.875, 0.1347], ["Si", 0.9966, 0.9995, 0.0886], ["Si", 0.2475, 0.2548, 0.0894], ["Si", 0.9938, 0.5034, 0.0886], ["Si", 0.2493, 0.7542, 0.0885], ["Si", 0.4936, 0.0032, 0.0895], ["Si", 0.7514, 0.2502, 0.0887], ["Si", 0.4963, 0.5032, 0.0891], ["Si", 0.751, 0.7513, 0.0897], ["Si", 0.1195, 0.3788, 0.0441], ["Si", 0.3709, 0.1318, 0.0435], ["Si", 0.1247, 0.8803, 0.0425], ["Si", 0.3729, 0.6299, 0.0422], ["Si", 0.6244, 0.3786, 0.0454], ["Si", 0.8687, 0.1185, 0.0416], ["Si", 0.6211, 0.8749, 0.0469], ["Si", 0.8734, 0.6327, 0.041], ["Si", 0.0164, 0.229, 0.0012], ["Si", 0.2288, 0.0269, 0.9982], ["Si", 0.0174, 0.7433, 0.996], ["Si", 0.2191, 0.5297, 0.0009], ["Si", 0.5157, 0.2412, 0.0005], ["Si", 0.7089, 0.0159, 0.9981], ["Si", 0.5217, 0.7379, 0.9993], ["Si", 0.7248, 0.5226, 0.9998], ["O", 0.3802, 0.9188, 0.86], ["O", 0.7214, 0.9564, 0.9479], ["O", 0.2259, 0.3875, 0.6732], ["O", 0.7242, 0.9983, 0.667], ["Zr", 0.122, 0.2528, 0.6383], ["O", 0.0549, 0.0891, 0.8703], ["Zr", 0.2671, 0.9836, 0.6324], ["Y", 0.0065, 0.7122, 0.5233], ["O", 0.0292, 0.5164, 0.4963], ["O", 0.7835, 0.1979, 0.8914], ["O", 0.9559, 0.275, 0.9553], ["O", 0.6405, 0.122, 0.4609], ["O", 0.5772, 0.236, 0.8193], ["O", 0.5701, 0.7561, 0.8668], ["Y", 0.4962, 0.0537, 0.8124], ["O", 0.716, 0.4269, 0.8663], ["Y", 0.9177, 0.3696, 0.7163], ["Zr", 0.0641, 0.6895, 0.632], ["O", 0.7692, 0.3515, 0.6051], ["O", 0.2713, 0.4756, 0.9548], ["O", 0.4316, 0.5761, 0.6574], ["O", 0.3013, 0.1782, 0.6333], ["O", 0.5325, 0.8703, 0.7788], ["Y", 0.8804, 0.6808, 0.7252], ["Zr", 0.2122, 0.8146, 0.7237], ["O", 0.8675, 0.859, 0.7591], ["O", 0.2863, 0.2851, 0.4982], ["Zr", 0.8076, 0.5023, 0.8097], ["Y", 0.9001, 0.3727, 0.5412], ["Zr", 0.881, 0.3729, 0.9071], ["O", 0.8055, 0.2264, 0.6886], ["O", 0.5607, 0.2362, 0.6691], ["O", 0.1327, 0.6142, 0.5784], ["Y", 0.0224, 0.0424, 0.5642], ["O", 0.0375, 0.2556, 0.5774], ["O", 0.0992, 0.6689, 0.7067], ["Y", 0.6619, 0.6636, 0.5364], ["O", 0.1696, 0.3314, 0.7711], ["O", 0.87, 0.375, 0.4634], ["Y", 0.264, 0.0821, 0.8893], ["Zr", 0.5409, 0.9213, 0.9023], ["O", 0.76, 0.355, 0.7703], ["O", 0.4767, 0.03, 0.5066], ["O", 0.6198, 0.6267, 0.9806], ["O", 0.2316, 0.6269, 0.8621], ["O", 0.4751, 0.1028, 0.8901], ["O", 0.1926, 0.8136, 0.6488], ["Y", 0.3678, 0.8666, 0.5341], ["O", 0.9458, 0.5282, 0.7663], ["O", 0.0123, 0.498, 0.9015], ["O", 0.437, 0.1291, 0.7479], ["O", 0.2169, 0.0974, 0.807], ["Zr", 0.7968, 0.5255, 0.6301], ["O", 0.33, 0.9578, 0.6987], ["Y", 0.4141, 0.3699, 0.6495], ["O", 0.9335, 0.3414, 0.8384], ["Zr", 0.0941, 0.2479, 0.8245], ["Zr", 0.7074, 0.1831, 0.6323], ["O", 0.6133, 0.1289, 0.9884], ["O", 0.8412, 0.5666, 0.5613], ["O", 0.8136, 0.7429, 0.4918], ["Zr", 0.2827, 0.4704, 0.8912], ["O", 0.2792, 0.9863, 0.9503], ["O", 0.7878, 0.2216, 0.5102], ["O", 0.8213, 0.0576, 0.5872], ["Y", 0.7789, 0.1942, 0.8169], ["O", 0.6925, 0.0824, 0.7584], ["O", 0.3491, 0.6712, 0.7488], ["O", 0.924, 0.8693, 0.8544], ["O", 0.4811, 0.3046, 0.9546], ["O", 0.4475, 0.4268, 0.729], ["O", 0.6326, 0.6292, 0.4605], ["O", 0.9739, 0.7937, 0.9472], ["O", 0.9976, 0.9407, 0.4989], ["O", 0.6786, 0.9808, 0.8565], ["O", 0.4744, 0.4937, 0.4973], ["O", 0.0966, 0.9649, 0.7308], ["Y", 0.2324, 0.1336, 0.7367], ["O", 0.566, 0.7816, 0.6828], ["Y", 0.5847, 0.2735, 0.7412], ["O", 0.2261, 0.2981, 0.8707], ["O", 0.1255, 0.1233, 0.4684], ["Y", 0.3062, 0.5248, 0.536], ["Y", 0.3667, 0.7508, 0.8215], ["O", 0.1209, 0.1289, 0.9849], ["Y", 0.6761, 0.0562, 0.533], ["O", 0.7068, 0.6335, 0.7755], ["Y", 0.7324, 0.8148, 0.8169], ["Y", 0.8763, 0.0516, 0.72], ["Y", 0.049, 0.9545, 0.8049], ["Y", 0.2472, 0.4907, 0.7332], ["O", 0.4647, 0.478, 0.8825], ["O", 0.7625, 0.4724, 0.95], ["O", 0.4394, 0.6798, 0.5583], ["Y", 0.5507, 0.9662, 0.7134], ["O", 0.9836, 0.8253, 0.5858], ["O", 0.362, 0.3815, 0.5805], ["O", 0.6605, 0.8571, 0.5573], ["O", 0.4164, 0.8905, 0.6086], ["O", 0.6594, 0.6561, 0.6101], ["O", 0.0522, 0.2182, 0.6976], ["Zr", 0.4887, 0.72, 0.6243], ["Y", 0.5463, 0.6124, 0.723], ["Y", 0.7844, 0.8637, 0.6146], ["O", 0.2175, 0.7211, 0.4978], ["O", 0.0923, 0.06, 0.6319], ["Y", 0.6318, 0.5895, 0.9007], ["O", 0.8166, 0.6458, 0.8575], ["O", 0.1201, 0.6356, 0.9849], ["Y", 0.0078, 0.6879, 0.8863], ["O", 0.1975, 0.8221, 0.792], ["O", 0.492, 0.8078, 0.953], ["O", 0.7319, 0.5257, 0.6929], ["O", 0.3797, 0.8596, 0.4619], ["O", 0.9564, 0.1354, 0.7841], ["Y", 0.3786, 0.1915, 0.5547], ["O", 0.5731, 0.1607, 0.581], ["Y", 0.8753, 0.0114, 0.9033], ["O", 0.8808, 0.7129, 0.6533], ["O", 0.2465, 0.0147, 0.5622], ["O", 0.9674, 0.4802, 0.6542], ["Y", 0.5728, 0.2814, 0.8912]]}, "definitions": "The barrier for holes is the channel's valence edge less the insulator's, and that for electrons is the insulator's conduction edge less the channel's. By our own rule, the glass's valence edge passes over one filled level for every 20 anions, which in oxides usually puts it 0.2 to 0.7 eV under the highest, and with nitrogen can put it further. Its conduction edge passes over up to as many empty levels that are spread over fewer than ten atoms.", "run_times": ["r²SCAN and HSE06 on the channel's crystal in our DFT code (8 atoms): 26 s on 16 vCPUs (Intel Xeon).", "melt, quench and vibrations of the glass with PET-MAD, 6 runs (98 atoms): 1,967 to 2,085 s each on 4 vCPUs (AMD EPYC).", "r²SCAN relaxation of the glass in our DFT code, 6 runs (98 atoms): 103 to 769 s each on 16 vCPUs (AMD EPYC, Intel Xeon).", "levels of the glass in our DFT code, once with HSE06 and twice with dielectric-dependent PBE0, 6 runs (98 atoms): 238 to 758 s each on 16 vCPUs (AMD EPYC, Intel Xeon).", "melt and quench of the insulator on the channel with PET-MAD, 10 runs (210 atoms): 757 to 1,905 s each on 16 vCPUs (AMD EPYC, Intel Xeon).", "r²SCAN relaxation of the stack in our DFT code, 10 runs (210 atoms): 91 to 333 s each on 16 vCPUs (AMD EPYC, Intel Xeon)."]}